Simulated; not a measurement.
{"formula": "HfMnRh2", "space_group": "Fm-3m", "property": "optical response and colour of a metal", "method": {"name": "r²SCAN", "program": "dft", "known_error": "In our tests on 21 metals, its reflectance near 633 nm missed the measured one by 4 percentage points in the median, but by 19 to 28 in copper, TiN and AuAl₂, and in an earlier test by 38 in VN."}, "notes": ["The spectrum is that of independent particles, without local fields or spin–orbit coupling. The free electrons' damping isn't calculated, but taken as 0.1 eV. The transitions between bands are smeared by 0.1 eV, and their lifetimes, which would smooth peaks and dips, are left out.", "A reflectance is a flat surface's at normal incidence, and the colour is that of its mirror reflection in daylight. They and ε are means over polarisations. The film is free-standing and has that mean ε, and the sunlight is AM1.5G. The sphere is far smaller than the wavelength, and a value for a range is a mean over photon energy.", "These are the figures of the magnetic order that is given, and can change much with that order. The plasma energy and colour can be far off if the moments are false.", "The lowest plasmon is taken as the first energy at which ε₁ rises through zero with an ε₂ under 2, or under 5 if that zero is sharp. The strongest peak of energy loss can lie far higher. Over 8 eV ε₁ often grazes zero, so the plasmon can be many eV wide, and another zero could have counted. Its energy hasn't been tested against measurement.", "The remaining notes are on the crystal's structure and ground state.", "r²SCAN can give a metal moments that are too large, or that the real one lacks, and can choose the wrong order."], "structure": {"cell": {"a": 6.301}, "sites": [["Hf", "4a", 0, 0, 0], ["Mn", "4b", 0.5, 0.5, 0.5], ["Rh", "8c", 0.25, 0.25, 0.25]], "relaxed_in": "r²SCAN", "starting_structure": "a calculated one from the Open Quantum Materials Database"}, "values": {"unscreened_plasma_energy_of_free_electrons_eV": 3.63, "lowest_plasmon_eV": 13.73, "interband_onset_eV": null, "reflectance_percent": {"450 nm": 45, "550 nm": 44, "633 nm": 47, "650 nm": 47}, "permittivity_at_633_nm": {"ε1": 3.8, "ε2": 16}, "interband_ε2": {"0.5 eV": 51, "0.75 eV": 44, "1 eV": 33, "1.25 eV": 34, "1.5 eV": 26, "2 eV": 17, "3 eV": 15, "5 eV": 14}, "colour_CIELAB": {"L*": 73, "a*": 5, "b*": 1, "C*": 5}, "sunlight_absorbed_by_an_opaque_piece_percent": 46, "daylight_through_a_10_nm_film_percent": 30, "absorption_of_a_small_sphere_in_water_um2_per_um3": {"400 to 700 nm": 14, "700 to 1350 nm": 5.4}, "mean_interband_ε2_from_800_to_2500_nm": 37}, "ground_state": {"method": "r²SCAN", "program": "dft", "energy_above_hull_meV_per_atom": 0, "magnetic_order": "ferromagnetic"}, "notes_on_the_results": {"notes": ["The mean ε₁ first rises through zero at 1.00 eV, but with an ε₂ of 35 that is too damped to count as a plasmon. The lowest zero that is sharp, or has little loss, is the plasmon at 13.73 eV.", "Up to 8 eV, the mean ε₂ of the transitions between bands has a local peak of 17 at 4.5 eV. It is already over 1 at 0.3 eV, the lowest energy that is looked at, so no onset is given. A clear window, in which it stays under 1 just above the plasmon, is looked for only where the plasmon lies under 5 eV.", "Between 0.5 and 5 eV, a small sphere of it in water absorbs with its most prominent peak at 2.24 eV, where its cross-section for each volume is 15 μm² per μm³ and ε is 1.9 + 13i. By 5 eV that cross-section has risen further, to 39. The sphere's plasmon needs ε₁ near −3.5 and a small ε₂.", "The remaining notes are on the crystal's structure and ground state.", "Spin–orbit coupling takes the ground state's density of states at the Fermi level from 0.26 to 0.19 per eV per atom."]}, "run_times": {"this_property": ["r²SCAN single point with independent-particle optics (4 atoms, 15×15×15 k-mesh, 81 bands, k·p interpolation between the k-points, spin-polarised): 89 s on 4 vCPUs (AMD EPYC)."]}}